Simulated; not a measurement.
{"formula": "SrSn5Br12", "space_group": "C2/m", "property": "Mössbauer parameters", "of": {"nucleus": "119Sn"}, "method": {"name": "r²SCAN+rVV10", "program": "dft", "known_error": "In our tests its isomer shifts missed 27 measured ones by 0.12 mm/s on average, and its splittings were typically a quarter off, and too large for tin(II)."}, "notes": ["The parameters are for atoms at rest. Velocities are for the γ ray of 23.87 keV. The splitting has the sign of eQVzz, for the excited level's tabulated quadrupole moment Q of −132 mb (Stone, IAEA, INDC(NDS)-0833, 2021). A site's number counts its element's sites in the structure's order.", "The isomer shift is against CaSnO₃ or SnO₂, from the density at the nucleus by a straight line that is fitted to the measured shifts of 27 sites. How well it ranks similar crystals hasn't been tested.", "Spin–orbit coupling is left out, which can move the gradients at and beside Sn. In our tests it moved some heavy elements' by next to nothing, and Bi's in Bi₂Se₃ by over half.", "The remaining notes are on the crystal's structure and ground state.", "The gap of a halide in r²SCAN+rVV10 is typically 25 to 35% too narrow, by our tests."], "values": {"sites": {"Sn1": {"isomer_shift_mm_per_s": 4.27, "quadrupole_splitting_mm_per_s": -0.2, "Vzz_1e21_V_per_m2": 2.43, "asymmetry": 0.05, "Vzz_axis": "at 57° to its shortest bond (to Br)"}, "Sn2": {"isomer_shift_mm_per_s": 4.26, "quadrupole_splitting_mm_per_s": -0.17, "Vzz_1e21_V_per_m2": 2.11, "asymmetry": 0.01, "Vzz_axis": "at 57° to its shortest bond (to Br)"}, "Sn3": {"isomer_shift_mm_per_s": 4.27, "quadrupole_splitting_mm_per_s": -0.2, "Vzz_1e21_V_per_m2": 2.43, "asymmetry": 0.02, "Vzz_axis": "at 57° to its shortest bond (to Br)"}}, "mean_isomer_shift_mm_per_s": 4.26}, "structure": {"cell": {"a": 7.553, "b": 13.082, "c": 12.722, "beta": 101.41}, "sites": [["Sr", "2a", 0, 0, 0], ["Sn", "2d", 0, 0.5, 0.5], ["Sn", "4g", 0, 0.3334, 0], ["Sn", "4h", 0, 0.1668, 0.5], ["Br", "4i", 0.1233, 0, 0.3681], ["Br", "4i", 0.2947, 0, 0.8686], ["Br", "8j", 0.1228, 0.333, 0.3693], ["Br", "8j", 0.213, 0.1693, 0.1312]], "relaxed_in": "r²SCAN+rVV10", "starting_structure": "a calculated one from the Alexandria database"}, "ground_state": {"method": "r²SCAN+rVV10", "program": "dft", "energy_above_hull_meV_per_atom": 53, "magnetic_order": "none"}, "notes_on_the_results": {"notes": ["By Löwdin's projections, Sn1's valence shell holds 1.98 s and 1.42 p electrons, of which the p orbital along the axis of Vzz holds 0.45 electrons, and the two across it 0.49 each on average; Sn2's valence shell holds 1.97 s and 1.43 p electrons, of which the p orbital along the axis of Vzz holds 0.46 electrons, and the two across it 0.49 each on average; Sn3's valence shell holds 1.98 s and 1.42 p electrons, of which the p orbital along the axis of Vzz holds 0.45 electrons, and the two across it 0.49 each on average. These counts move charge from anions to cations, so they compare only between sites with like neighbours, and to about 0.03 electron. In our tests an imbalance of under 0.2 electron followed the gradient poorly. In a few test crystals an s electron was worth about +3.6 mm/s of shift, and a p electron −0.4."]}, "run_times": {"this_property": ["r²SCAN+rVV10 single point with electric field gradients (18 atoms, 75 k-points): 12 s on 16 vCPUs (AMD EPYC).", "r²SCAN+rVV10 single point (18 atoms, 75 k-points): 10 s on 16 vCPUs (AMD EPYC).", "Together these used 5.9 vCPU-minutes."]}}